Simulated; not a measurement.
{"formula": "Li2ZnGeO4", "space_group": "Pc", "property": "orbital make-up of the electronic states", "method": {"name": "r²SCAN, with Löwdin's projections of the states", "program": "our DFT code", "known_error": "In our tests on 61 crystals, our DFT code and VASP agreed within 0.05 eV on a centre and 1 point on a share nine times in ten, but another choice of orbitals often changes a share by 10 to 60% of itself, and typically moves a centre by 0.1 eV, or by 0.3 for an early metal's d and 0.7 for a metal's p."}, "notes": ["Our DFT code projects the states on free atoms' orbitals, made orthogonal by Löwdin's method, and our own script averages over energy, so counts and shares are approximate.", "A shell's centre is the mean energy of the middle 80% of its filled states, over all its element's atoms, and its marks are the means around their 10% and 90% points. Its count includes its share of the bonds, so a formally empty shell has one too.", "What a shell has below the lowest energy that is counted, as in the 2s bands of N, O and F, is left out, so its count can be short.", "In our tests against measurement (in arXiv:1505.05245 and arXiv:2007.11150), r²SCAN put the d states of Zn and Cd 1.6 to 3.2 eV too high.", "Energies are from the valence-band top, and states are counted down to −12 eV, or −17 for Zn 3d and Ge 4s. A shell may have gaps between its marks, so its centre is a mean and needn't be a level. Weight in a distant band can pull a mark far out, and the centre too.", "The shares of the highest filled and the lowest empty state are means over any states that are degenerate with them. Those within 0.3 eV can differ, since a flatter band nearby can outweigh that state.", "The remaining notes are on the crystal's structure and ground state.", "The gap in r²SCAN is typically 20 to 30% too narrow, by our tests."], "caution": "Some of these results are doubtful; see the notes after them.", "values": {"filled_shells": {"Zn 3d": {"electrons_per_atom": 9.9, "centre_eV": -3.73, "lower_mark_eV": -4.7, "upper_mark_eV": -1.2}, "Ge 4s": {"electrons_per_atom": 0.5, "centre_eV": -6.56, "lower_mark_eV": -6.7, "upper_mark_eV": -4.9}, "Ge 4p": {"electrons_per_atom": 1.0, "centre_eV": -3.63, "lower_mark_eV": -4.8, "upper_mark_eV": -1.9}, "O 2p": {"electrons_per_atom": 5.2, "centre_eV": -1.97, "lower_mark_eV": -4.9, "upper_mark_eV": -0.3}}, "shares_within_0.3_eV_of_the_valence_band_top_percent": {"O 2p": 85, "Zn 3d": 13, "the rest": 2}, "shares_within_0.3_eV_of_the_conduction_band_bottom_percent": {"O 2p": 13, "Ge 4s": 9, "the rest": 78}, "shares_of_the_highest_filled_state_percent": {"O 2p": 85, "Zn 3d": 13, "the rest": 2}, "shares_of_the_lowest_empty_state_percent": {"O 2p": 10, "Ge 4s": 9, "the rest": 81}}, "structure": {"cell": {"a": 5.028, "b": 5.421, "c": 8.069, "beta": 128.33}, "sites": [["Li", "2a", 0, 0.164, 0], ["Li", "2a", 0.2512, 0.3282, 0.7515], ["Zn", "2a", 0.7462, 0.3343, 0.2477], ["Ge", "2a", 0.4946, 0.1682, 0.5003], ["O", "2a", 0.1436, 0.1751, 0.4997], ["O", "2a", 0.3778, 0.3221, 0.2711], ["O", "2a", 0.6083, 0.1386, 0.0005], ["O", "2a", 0.8375, 0.3211, 0.7289]], "relaxed_in": "r²SCAN", "starting_structure": "a calculated one from the Materials Project"}, "ground_state": {"method": "r²SCAN", "program": "our DFT code", "energy_above_hull_meV_per_atom": 0, "magnetic_order": "none"}, "notes_on_the_results": {"notes": ["The rest of the states lies in shells that aren't named, such as most elements' outer s, or in no orbital, as between the atoms. At the conduction-band bottom it is so large that the named shells are a poor description. Most metals' empty p shells aren't projected on, so their neighbours' counts and shares take in part of that weight."]}, "run_times": {"this_property": ["Our DFT code, r²SCAN single point with density of states (16 atoms, 100 k-points, 990-point k-mesh for the density of states): 43 s on 16 vCPUs (AMD EPYC)."]}}